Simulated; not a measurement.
{"formula": "C10H14GeN6O4", "space_group": "C2/c", "property": "orbital make-up of the electronic states", "method": {"name": "r²SCAN+rVV10, with Löwdin's projections of the states", "program": "our DFT code", "known_error": "In our tests on 61 crystals, our DFT code and VASP agreed within 0.05 eV on a centre and 1 point on a share nine times in ten, but another choice of orbitals often changes a share by 10 to 60% of itself, and typically moves a centre by 0.1 eV, or by 0.3 for an early metal's d and 0.7 for a metal's p."}, "notes": ["Our DFT code projects the states on free atoms' orbitals, made orthogonal by Löwdin's method, and our own script averages over energy, so counts and shares are approximate.", "A shell's centre is the mean energy of the middle 80% of its filled states, over all its element's atoms, and its marks are the means around their 10% and 90% points. Its count includes its share of the bonds, so a formally empty shell has one too.", "What a shell has below the lowest energy that is counted, as in the 2s bands of N, O and F, is left out, so its count can be short.", "Energies are from the valence-band top, and states are counted down to −12 eV, or −17 for Ge 4s. A shell may have gaps between its marks, so its centre is a mean and needn't be a level. Weight in a distant band can pull a mark far out, and the centre too.", "The shares of the highest filled and the lowest empty state are means over any states that are degenerate with them. Those within 0.3 eV can differ, since a flatter band nearby can outweigh that state.", "The rest of the states lies in shells that aren't named, such as most elements' outer s, or in no orbital, as between the atoms.", "The remaining notes are on the crystal's structure and ground state.", "r²SCAN makes azides too stable beside N₂. So an azide can seem stable though the real one would release energy by giving off N₂.", "In a crystal of molecules, the gap in r²SCAN+rVV10 was typically 35 to 45% narrower than by G₀W₀ in our tests."], "structure": {"cell": {"a": 9.277, "b": 12.392, "c": 12.044, "beta": 92.37}, "sites": [["Ge", "4e", 0, 0.2248, 0.25], ["C", "8f", 0.0916, 0.3398, 0.6048], ["C", "8f", 0.1599, 0.0485, 0.1631], ["C", "8f", 0.1616, 0.0435, 0.5841], ["C", "8f", 0.2203, 0.3524, 0.6815], ["C", "8f", 0.2297, 0.4382, 0.7559], ["O", "8f", 0.0515, 0.1127, 0.1496], ["O", "8f", 0.1838, 0.2227, 0.3258], ["N", "8f", 0.0592, 0.3344, 0.147], ["N", "8f", 0.1839, 0.3311, 0.1216], ["N", "8f", 0.1991, 0.1668, 0.9043], ["H", "8f", 0.0141, 0.2857, 0.6425], ["H", "8f", 0.0378, 0.4168, 0.5891], ["H", "8f", 0.0616, 0.0896, 0.5898], ["H", "8f", 0.1208, 0.3027, 0.5269], ["H", "8f", 0.1433, 0.4969, 0.7527], ["H", "8f", 0.1614, 0.0122, 0.4992], ["H", "8f", 0.254, 0.0959, 0.6002]], "relaxed_in": "r²SCAN+rVV10", "starting_structure": "a measured one from the Crystallography Open Database"}, "values": {"filled_shells": {"Ge 4s": {"electrons_per_atom": 0.8, "centre_eV": -10.1, "lower_mark_eV": -12.7, "upper_mark_eV": -3.6}, "Ge 4p": {"electrons_per_atom": 1.2, "centre_eV": -7.39, "lower_mark_eV": -9.5, "upper_mark_eV": -2.5}, "C 2p": {"electrons_per_atom": 2.7, "centre_eV": -4.67, "lower_mark_eV": -7.9, "upper_mark_eV": -1.3}, "O 2p": {"electrons_per_atom": 4.6, "centre_eV": -4.28, "lower_mark_eV": -8.7, "upper_mark_eV": -1.0}, "N 2p": {"electrons_per_atom": 3.2, "centre_eV": -4.28, "lower_mark_eV": -7.4, "upper_mark_eV": -0.3}, "H 1s": {"electrons_per_atom": 0.6, "centre_eV": -4.72, "lower_mark_eV": -8.3, "upper_mark_eV": -3.1}}, "shares_within_0.3_eV_of_the_valence_band_top_percent": {"N 2p": 81, "C 2p": 10, "O 2p": 7, "the rest": 2}, "shares_within_0.3_eV_of_the_conduction_band_bottom_percent": {"C 2p": 64, "O 2p": 22, "H 1s": 9, "N 2p": 2, "the rest": 3}, "shares_of_the_highest_filled_state_percent": {"N 2p": 81, "C 2p": 10, "O 2p": 7, "the rest": 2}, "shares_of_the_lowest_empty_state_percent": {"C 2p": 62, "O 2p": 21, "H 1s": 10, "N 2p": 2, "the rest": 3}}, "ground_state": {"method": "r²SCAN+rVV10", "program": "our DFT code", "energy_above_hull_meV_per_atom": 299, "magnetic_order": "none"}, "run_times": {"this_property": ["Our DFT code, r²SCAN+rVV10 single point with density of states (70 atoms, 48 k-points, 320-point k-mesh for the density of states): 3.9 min on 16 vCPUs (Intel Xeon)."]}}